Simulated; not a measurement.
{"formula": "V2PdPt", "space_group": "Cmmm", "property": "orbital make-up of the electronic states", "method": {"name": "r²SCAN, with Löwdin's projections of the states", "program": "our DFT code", "known_error": "In our tests on 61 crystals, our DFT code and VASP agreed within 0.05 eV on a centre and 1 point on a share nine times in ten, but another choice of orbitals often changes a share by 10 to 60% of itself, and typically moves a centre by 0.1 eV, or by 0.3 for an early metal's d and 0.7 for a metal's p."}, "notes": ["Our DFT code projects the states on free atoms' orbitals, made orthogonal by Löwdin's method, and our own script averages over energy, so counts and shares are approximate.", "A shell's centre is the mean energy of the middle 80% of its filled states, over all its element's atoms, and its marks are the means around their 10% and 90% points. Its count includes its share of the bonds, so a formally empty shell has one too.", "Energies are from the Fermi level, and states are counted down to −12 eV, or −17 for V 3d. A shell may have gaps between its marks, so its centre is a mean and needn't be a level. Weight in a distant band can pull a mark far out, and the centre too.", "Densities of states are of both spins, and are converged to about 5%, except beside narrow peaks and in dips. Those at the Fermi level are averaged over about 0.1 eV, so beside a steep edge they take in its tail.", "The rest of the states lies in shells that aren't named, such as most elements' outer s, or in no orbital, as between the atoms. Most metals' empty p shells aren't projected on, so their neighbours' counts and shares take in part of that weight.", "These states are calculated without spin–orbit coupling, which would split Pt 5d.", "The remaining notes are on the crystal's structure and ground state.", "r²SCAN can give a metal moments that are too large, or that the real one lacks, and can choose the wrong order."], "structure": {"cell": {"a": 5.425, "b": 7.725, "c": 2.713}, "sites": [["V", "4e", 0.25, 0.25, 0], ["Pd", "2c", 0.5, 0, 0.5], ["Pt", "2d", 0, 0, 0.5]], "relaxed_in": "r²SCAN", "starting_structure": "a calculated one from the Alexandria database"}, "values": {"filled_shells": {"V 3d": {"electrons_per_atom": 3.8, "centre_eV": -1.77, "lower_mark_eV": -5.0, "upper_mark_eV": -0.3}, "Pd 4d": {"electrons_per_atom": 9.2, "centre_eV": -3.94, "lower_mark_eV": -5.6, "upper_mark_eV": -2.0}, "Pt 5d": {"electrons_per_atom": 8.9, "centre_eV": -4.27, "lower_mark_eV": -5.9, "upper_mark_eV": -2.0}}, "states_at_the_fermi_level_per_eV_per_atom": 0.91, "mean_states_per_eV_per_atom_in_ranges_from_the_fermi_level": {"−1.5 to 0 eV": 1.05, "−0.3 to 0 eV": 0.76, "0 to 0.3 eV": 1.02, "0 to 1.5 eV": 0.86}, "shares_at_the_fermi_level_percent": {"V 3d": 70, "Pd 4d": 12, "Pt 5d": 11, "the rest": 7}, "states_at_the_fermi_level_per_eV_per_atom_of_its_element": {"V 3d": 1.28, "Pd 4d": 0.43, "Pt 5d": 0.39}}, "ground_state": {"method": "r²SCAN", "program": "our DFT code", "energy_above_hull_meV_per_atom": 60, "magnetic_order": "antiferromagnetic"}, "notes_on_the_results": {"notes": ["Within 1.5 eV of the Fermi level the density of states, per eV and atom and averaged over about 0.1 eV, is highest (1.63) at the upper end of that range. Within 1.5 eV of the Fermi level it is lowest (0.36) at +1.20 eV."]}, "run_times": {"this_property": ["Our DFT code, r²SCAN single point with density of states (8 atoms, 9×9×9 k-mesh, 17×17×17 k-mesh for the density of states, spin-polarised): 47 s on 16 vCPUs (AMD EPYC)."]}}